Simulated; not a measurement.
{"formula": "La3Mn4Si4", "space_group": "I-43m", "property": "plasma frequency and Fermi velocity", "method": {"name": "r²SCAN", "program": "The DFT code and BoltzTraP2 26.3.1", "known_error": "In our tests on 28 metals, its plasma frequencies missed the measured ones by 13% in the median and were mostly too high, most of all in the magnets Fe and FeSn, at 1.7 and 2.6 times the measured."}, "notes": ["BoltzTraP2 interpolated the bands from 28 irreducible k-points. The sums over the Fermi surface are at 300 K, without spin–orbit coupling. The plasma frequency is Drude's, unscreened. All electrons are taken to have one mean free path λ, which isn't calculated. Correlations that make electrons heavier are left out.", "These are the figures of the magnetic order that is given, and can change much with that order.", "The remaining notes are on the crystal's structure and ground state.", "r²SCAN can give a metal moments that are too large, or that the real one lacks, and can choose the wrong order.", "r²SCAN's large moments on Mn made several metals' volumes over 5% too large in our tests."], "values": {"plasma_frequency_eV": 2.04, "rms_fermi_velocity_1e5_m_per_s": 2.67, "resistivity_times_mean_free_path_1e-16_ohm_m2": 33.6}, "structure": {"cell": {"a": 7.678}, "sites": [["La", "6b", 0, 0.5, 0.5], ["Mn", "8c", 0.1266, 0.1266, 0.1266], ["Si", "8c", 0.3089, 0.3089, 0.3089]], "relaxed_in": "r²SCAN", "starting_structure": "a calculated one from the Alexandria database"}, "ground_state": {"method": "r²SCAN", "program": "dft", "energy_above_hull_meV_per_atom": 93, "magnetic_order": "antiferromagnetic"}, "notes_on_the_results": {"notes": ["On their own k-mesh, these sums have 0.46 states per eV and atom at the Fermi level.", "The remaining notes are on the crystal's structure and ground state.", "Another structure of this formula, one built by analogy in space group Immm, lies 46 meV per atom below the crystal."]}, "run_times": {"this_property": ["r²SCAN single point with band energies, 3 runs (22 atoms, 256 k-points, spin-polarised): from 25 s (bands at 19 k-points) to 4.2 min (bands at 320 k-points) on 16 vCPUs (AMD EPYC), summing to 5.2 min.", "BoltzTraP2, band interpolation and Boltzmann transport, 2 runs (22 atoms, 16 bands): 3 s (19 irreducible k-points) and 3 s (28 irreducible k-points) on 4 vCPUs (Intel Xeon).", "Together these used 83 vCPU-minutes."]}}